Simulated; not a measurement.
{"formula": "Ni4PtAl", "space_group": "C2/m", "property": "plasma frequency and Fermi velocity", "method": {"name": "r²SCAN", "program": "The DFT code and BoltzTraP2 26.3.1", "known_error": "In our tests on 28 metals, its plasma frequencies missed the measured ones by 13% in the median and were mostly too high, most of all in the magnets Fe and FeSn, at 1.7 and 2.6 times the measured."}, "notes": ["BoltzTraP2 interpolated the bands from 3174 irreducible k-points. The sums over the Fermi surface are at 300 K, without spin–orbit coupling. The plasma frequency is Drude's, unscreened. All electrons are taken to have one mean free path λ, which isn't calculated. Correlations that make electrons heavier are left out.", "These are the figures of the magnetic order that is given, and can change much with that order.", "The remaining notes are on the crystal's structure and ground state.", "r²SCAN can give a metal moments that are too large, or that the real one lacks, and can choose the wrong order."], "structure": {"cell": {"a": 8.91, "b": 5.081, "c": 6.424, "beta": 103.6}, "sites": [["Ni", "4g", 0, 0.2458, 0], ["Ni", "4i", 0.2476, 0, 0.0032], ["Ni", "8j", 0.1091, 0.2489, 0.6787], ["Pt", "4i", 0.3572, 0, 0.6629], ["Al", "4i", 0.136, 0, 0.3314]], "relaxed_in": "r²SCAN", "starting_structure": "a calculated one from the Alexandria database"}, "values": {"plasma_frequency_eV": 4.12, "rms_fermi_velocity_1e5_m_per_s": 2.91, "resistivity_times_mean_free_path_1e-16_ohm_m2": 11.5, "lowest_plasma_frequency_eV": 3.69, "highest_plasma_frequency_eV": 4.6, "resistivity_times_mean_free_path_along_best_axis_1e-16_ohm_m2": 10.6, "resistivity_times_mean_free_path_along_worst_axis_1e-16_ohm_m2": 13.0, "spin_polarisation_of_current_percent": 54}, "ground_state": {"method": "r²SCAN", "program": "dft", "energy_above_hull_meV_per_atom": 65, "magnetic_order": "ferromagnetic"}, "notes_on_the_results": {"notes": ["The plasma frequency is 4.60 eV at 15° from the normal to the ab plane, 4.01 along b and 3.69 at 15° from a, with a root mean square of 4.12.", "The resistivity times λ is 10.6 × 10⁻¹⁶ Ω m² at 17° from [101], 11.2 along b and 13.0 at 2° from [10−1], with a harmonic mean of 11.5.", "The mean plasma frequency is 3.62 eV for the majority spin and 1.97 eV for the minority spin, which add in squares. In these sums the two spins have 0.15 and 0.75 states per eV and atom, with root-mean-square velocities of 6.26 and 1.53 × 10⁵ m/s. With one relaxation time, the current's spin polarisation is 54%, in favour of the majority spin."]}, "run_times": {"this_property": ["r²SCAN single point with band energies, 18 runs (12 atoms, 676 k-points, spin-polarised): from 33 s (bands at 206 k-points) to 72 s (bands at 352 k-points) on 16 vCPUs (AMD EPYC), summing to 15 min.", "BoltzTraP2, band interpolation and Boltzmann transport, 3 runs (12 atoms): from 12 s (18 bands, 160 irreducible k-points) to 17 s (20 bands, 1,117 irreducible k-points) on 4 vCPUs (AMD EPYC), summing to 45 s.", "BoltzTraP2, band interpolation and Boltzmann transport (12 atoms, 20 bands, 3,174 irreducible k-points): 42 s on 32 vCPUs (Intel Xeon).", "Together these used 4.5 vCPU-hours."]}}